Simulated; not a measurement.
{"formula": "FeNiIrZn", "space_group": "I-4m2", "property": "magnetic ground state among collinear orders", "method": {"name": "r²SCAN", "program": "dft", "known_error": "On metals of V to Ni other than oxides and halides in our tests, it told rightly whether a magnet has a net moment or is an antiferromagnet in 82 of 96, made strong magnets' net moments 14% too large on average, and gave moments to 13 of 22 that have no magnetic order. Its competing phases and elements may have used any of our builds. Put on one zero, their energies agreed within 0.13 meV per atom in nine of ten, but about one magnetic run in fifty ended in another state."}, "notes": ["The moments are spins alone, and a site's is that within a sphere whose radius is about 0.4 of its atom's shortest bond.", "The values with spin–orbit coupling rest on a further run, with no atom moved and the spins started along c. All the others leave it out.", "Moments that are too large can reverse the polarisation's sign, as they do in iron.", "r²SCAN puts the magnetic metals Cr, Fe and Co too low in energy beside many of their compounds, so one that has been made can seem unstable, most of all where that element is among its competing phases.", "In our tests r²SCAN made most magnetic metals' net moments too large, a few by over half. A weak moment can be several times too large, and even a large one may not be real."], "caution": "Some of these results are doubtful; see the notes after them.", "values": {"magnetic_order": "ferromagnetic", "kind_of_order_is_decided_in_this_method": true, "net_moment_μB_per_formula_unit": 4.31, "magnetisation_T": 0.99, "site_moments_μB": {"Fe": 3.25, "Ni": 0.69, "Ir": 0.53}, "spin_polarisation_at_fermi_level_percent": -31, "with_spin_orbit": {"sizes_of_spin_moments_μB": {"Fe": 3.24, "Ni": 0.69, "Ir": 0.52}, "net_spin_moment_μB_per_formula_unit": 4.28}, "without_it_on_the_same_k_points": {"sizes_of_spin_moments_μB": {"Fe": 3.25, "Ni": 0.69, "Ir": 0.53}, "net_spin_moment_μB_per_formula_unit": 4.31}, "list_of_orders": [{"order": "parallel spins", "energy_meV_per_magnetic_atom": 0}, {"order": "spins opposed in none of the Fe–Fe pairs at 3.97 Å, all at 4.26 Å and none at 6.41 Å", "energy_meV_per_magnetic_atom": 70}, {"order": "spins opposed in none of the Fe–Fe pairs at 3.97 Å, half at 4.26 Å and all at 6.41 Å", "energy_meV_per_magnetic_atom": 72}, {"order": "spins opposed in half of the Fe–Fe pairs at 3.97 Å, 1/4 at 4.26 Å and none at 6.41 Å", "energy_meV_per_magnetic_atom": 82}, {"order": "spins opposed in all of the Fe–Fe pairs at 3.97 Å, half at 4.26 Å and none at 6.41 Å", "energy_meV_per_magnetic_atom": 89}]}, "structure": {"cell": {"a": 3.976, "c": 6.396}, "sites": [["Fe", "2a", 0, 0, 0], ["Ni", "2c", 0, 0.5, 0.25], ["Ir", "2d", 0, 0.5, 0.75], ["Zn", "2b", 0, 0, 0.5]], "relaxed_in": "r²SCAN", "starting_structure": "a calculated one from the Alexandria database"}, "ground_state": {"method": "r²SCAN", "program": "dft", "energy_above_hull_meV_per_atom": 10}, "notes_on_the_results": {"notes": ["By their coarse meshes of k-points, the list's energies can be several meV off.", "The polarisation is averaged over about 0.1 eV, and is negative since it favours the minority spin.", "This is the lowest state found from ten collinear starts. The list's distances and energies, per Fe or Ni atom, are from rougher runs with fewer k-points, on the structure relaxed from parallel spins. With the two compared states relaxed and with the full k-points, the best other state lies 69 meV per Fe or Ni atom higher. The list leaves out further states, from +106 up."]}}